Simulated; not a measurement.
{"material": "amorphous Sr₀.₇Ta₀.₃O₁.₄₅ on GaN", "family": "amorphous insulators on GaN and silicon carbide", "design": {"channel": "GaN", "host": "Sr", "guest": "Ta", "share": 0.3, "nitrogen": 0}, "what": "one cell of amorphous Sr₀.₇Ta₀.₃O₁.₄₅", "formula": "Sr28Ta12O58", "method": "Quenched from the melt with the learned potential PET-MAD, which also gave the vibrations, and relaxed with its cell in r²SCAN (our DFT code). The gap with vibrations is from one snapshot, so its difference from the gap at rest is noisy. A gap is at Γ. It passes over one filled level for every 20 anions, and up to as many empty ones that are spread over fewer than ten atoms. Our DFT code is version 0.2.0, and VASP is version 6.6.1, in our patched build r10. PET-MAD gives forces in two ways, as the gradient of its energy and by a quicker direct prediction, which needn't agree with it. This cell was quenched with the gradient, and the glasses in the method's own check against measurements with the direct forces. The optical permittivity is from r²SCAN in VASP.", "check_against_measurements": {"summary": "Barriers for holes were compared with 18 photoemission values from three groups, mostly of simple oxides on GaN. A change of insulator within one group's values was 0.63 eV off, against 1.03 eV for predicting no change, but among the metal oxides alone it was hardly better than predicting no change. Barriers for electrons failed the same check (1.6 eV off, no better than no change), and oxynitrides, the interface's own dipole and the other properties are unchecked.", "properties": {"barrier for holes": {"bar": "missed, with an error in a change of 0.63 eV, where 0.5 was allowed and predicting no change gives 1.03", "least_change_taken_as_resolved": "0.65 eV"}}, "failed": {"barrier for electrons": "an error in a change of 1.63 eV, against a bar of 0.50 and 1.60 for predicting no change"}}, "known_limit": "Against 12 measured cases on GaN and SiC, ten of this method's conduction edges were within about 0.8 eV, as often high as low. MgO's was about 3 eV too low, and that of an oxide of Al and Ti 1.5 eV too high. So a change in the barrier for electrons between insulators was no better than predicting none.", "caveats": ["By our own rule, a cell is partly crystallised if its cations' strongest Bragg peak is over half a perfect crystal's. Glassy ones have 0.15 to 0.4 of it, and some lie between.", "The hybrid's gaps of these glasses can miss those of real films by about 2 eV either way. Silica's is 9.9 eV against a measured 8.9 (Afanas'ev and Stesmans, 2000), and MgO's barriers on GaN are 2.3 eV for holes and 0.1 for electrons, against a measured 1.2 and 2.8 (Supardan and colleagues, 2019)."], "quench_ps": 14.1, "partly_crystallised": false, "density_g_cm3": 5.602, "optical_permittivity_zz": 3.302, "gap_ev": {"r2scan": 3.767, "hse06": 4.722, "dielectric_dependent_pbe0": 5.923, "dielectric_dependent_pbe0_with_vibrations": 5.79}, "cations": {"Sr": {"anions_around": 6.321, "median_bond_angstrom": 2.565}, "Ta": {"anions_around": 5.583, "median_bond_angstrom": 1.95}}, "largest_force_left_ev_angstrom": 0.054, "structure_from_learned_potential": {"lattice_angstrom": [[11.806, 0.0, 0.0], [0.0, 11.806, 0.0], [0.0, 0.0, 11.806]], "sites_fractional": [["O", 0.5992, 0.6504, 0.3358], ["Sr", 0.4358, 0.0246, 0.5105], ["Sr", 0.1479, 0.0868, 0.4953], ["Sr", 0.8597, 0.4051, 0.8391], ["O", 0.2959, 0.7218, 0.4638], ["O", 0.0502, 0.3209, 0.8615], ["Ta", 0.0531, 0.2001, 0.7506], ["Sr", 0.1235, 0.353, 0.0427], ["Sr", 0.0321, 0.7834, 0.017], ["Ta", 0.381, 0.8559, 0.9771], ["O", 0.388, 0.3794, 0.3089], ["O", 0.6578, 0.9752, 0.2614], ["Sr", 0.9032, 0.1367, 0.9928], ["Sr", 0.7248, 0.1234, 0.3824], ["O", 0.8713, 0.1834, 0.7885], ["O", 0.5914, 0.7324, 0.7469], ["O", 0.4875, 0.7361, 0.9898], ["O", 0.3186, 0.1993, 0.4377], ["Sr", 0.3205, 0.1012, 0.7886], ["O", 0.1445, 0.9994, 0.2831], ["Sr", 0.5708, 0.7872, 0.1881], ["Sr", 0.2375, 0.8146, 0.2868], ["O", 0.0806, 0.4187, 0.2338], ["O", 0.5649, 0.8779, 0.5702], ["O", 0.7204, 0.8994, 0.0591], ["Ta", 0.8016, 0.9303, 0.1949], ["O", 0.5404, 0.227, 0.4662], ["O", 0.8363, 0.1158, 0.1958], ["O", 0.4964, 0.0484, 0.7033], ["Sr", 0.1923, 0.3497, 0.3786], ["O", 0.1924, 0.2426, 0.6815], ["O", 0.9949, 0.8121, 0.8041], ["Sr", 0.861, 0.9747, 0.7007], ["O", 0.6809, 0.9454, 0.8054], ["O", 0.8391, 0.3325, 0.0293], ["O", 0.9749, 0.3404, 0.6489], ["Sr", 0.6562, 0.4107, 0.4807], ["O", 0.8386, 0.7798, 0.6127], ["O", 0.7929, 0.7801, 0.2547], ["O", 0.0177, 0.5774, 0.6429], ["Ta", 0.4532, 0.2365, 0.3283], ["Sr", 0.1574, 0.4537, 0.7357], ["O", 0.2325, 0.804, 0.9575], ["Ta", 0.9362, 0.7008, 0.7068], ["O", 0.8468, 0.6234, 0.8123], ["Sr", 0.2588, 0.0786, 0.1146], ["O", 0.5901, 0.2424, 0.2413], ["O", 0.7531, 0.1088, 0.5907], ["Sr", 0.65, 0.6961, 0.5442], ["O", 0.3227, 0.4637, 0.863], ["O", 0.9488, 0.9511, 0.112], ["Ta", 0.8462, 0.2392, 0.609], ["O", 0.7347, 0.3371, 0.6729], ["O", 0.0859, 0.6084, 0.4028], ["O", 0.7203, 0.4433, 0.2826], ["O", 0.5025, 0.5184, 0.5657], ["O", 0.3746, 0.8626, 0.1423], ["O", 0.1018, 0.574, 0.0565], ["Sr", 0.3184, 0.5925, 0.0357], ["O", 0.906, 0.9695, 0.3384], ["O", 0.2287, 0.4843, 0.535], ["O", 0.0637, 0.1642, 0.12], ["O", 0.4423, 0.2834, 0.7762], ["O", 0.099, 0.0748, 0.8348], ["Sr", 0.4118, 0.5693, 0.3827], ["Sr", 0.3849, 0.3362, 0.5922], ["Sr", 0.8902, 0.3335, 0.2275], ["Ta", 0.4178, 0.3372, 0.9297], ["O", 0.2368, 0.6544, 0.693], ["Sr", 0.1946, 0.8545, 0.735], ["Ta", 0.0063, 0.0746, 0.248], ["O", 0.6972, 0.6165, 0.1187], ["Sr", 0.9412, 0.7714, 0.4034], ["O", 0.2711, 0.9937, 0.6144], ["Sr", 0.6447, 0.3945, 0.0982], ["O", 0.9144, 0.5685, 0.2458], ["Sr", 0.5644, 0.0882, 0.1036], ["Ta", 0.7512, 0.5992, 0.272], ["O", 0.0616, 0.7476, 0.2165], ["Sr", 0.6949, 0.7348, 0.9263], ["O", 0.7979, 0.5997, 0.4414], ["O", 0.4028, 0.0151, 0.9735], ["O", 0.4053, 0.8571, 0.8048], ["O", 0.0772, 0.7779, 0.5715], ["O", 0.9857, 0.1221, 0.6155], ["O", 0.5577, 0.2518, 0.9667], ["Ta", 0.0877, 0.5862, 0.2184], ["O", 0.465, 0.4531, 0.0311], ["O", 0.8313, 0.2953, 0.4583], ["O", 0.0255, 0.1946, 0.3496], ["Sr", 0.95, 0.4736, 0.4788], ["Sr", 0.6281, 0.1802, 0.7754], ["Sr", 0.4295, 0.6096, 0.7394], ["O", 0.4077, 0.108, 0.2441], ["Ta", 0.1787, 0.6495, 0.5399], ["O", 0.3021, 0.251, 0.9949], ["O", 0.2519, 0.605, 0.2342], ["Ta", 0.5516, 0.8943, 0.7274]]}, "structure_after_r2scan": {"lattice_angstrom": [[11.935, 0.082, 0.258], [0.082, 11.919, 0.226], [0.258, 0.226, 11.581]], "sites_fractional": [["O", 0.605, 0.6601, 0.3448], ["Sr", 0.4353, 0.0201, 0.4882], ["Sr", 0.1535, 0.1133, 0.4835], ["Sr", 0.856, 0.4044, 0.8357], ["O", 0.2925, 0.7162, 0.4611], ["O", 0.0427, 0.2997, 0.8676], ["Ta", 0.0493, 0.1889, 0.7482], ["Sr", 0.13, 0.3539, 0.039], ["Sr", 0.0333, 0.7933, 0.0132], ["Ta", 0.3775, 0.8668, 0.9878], ["O", 0.4353, 0.4011, 0.295], ["O", 0.6601, 0.9736, 0.269], ["Sr", 0.9092, 0.1467, 0.9955], ["Sr", 0.7314, 0.117, 0.3875], ["O", 0.8691, 0.172, 0.7914], ["O", 0.5753, 0.7315, 0.7472], ["O", 0.4889, 0.7548, 0.9976], ["O", 0.321, 0.2312, 0.4195], ["Sr", 0.3146, 0.0893, 0.7797], ["O", 0.144, 0.9975, 0.2918], ["Sr", 0.5731, 0.7979, 0.1921], ["Sr", 0.2274, 0.8082, 0.2869], ["O", 0.0705, 0.4185, 0.2396], ["O", 0.5559, 0.8738, 0.5608], ["O", 0.7235, 0.9057, 0.0581], ["Ta", 0.8028, 0.931, 0.1951], ["O", 0.5442, 0.2312, 0.4683], ["O", 0.8358, 0.1116, 0.195], ["O", 0.4924, 0.0497, 0.6866], ["Sr", 0.2324, 0.3994, 0.3435], ["O", 0.1887, 0.2359, 0.677], ["O", 0.9917, 0.8044, 0.8026], ["Sr", 0.8602, 0.9699, 0.7081], ["O", 0.6662, 0.9376, 0.7984], ["O", 0.8289, 0.338, 0.0309], ["O", 0.9705, 0.3333, 0.6505], ["Sr", 0.6609, 0.4132, 0.4874], ["O", 0.841, 0.7798, 0.611], ["O", 0.7944, 0.7788, 0.2545], ["O", 0.0194, 0.5677, 0.6458], ["Ta", 0.4736, 0.2481, 0.3255], ["Sr", 0.1529, 0.4398, 0.7385], ["O", 0.2368, 0.8011, 0.9756], ["Ta", 0.9396, 0.6979, 0.7026], ["O", 0.8407, 0.6201, 0.8063], ["Sr", 0.2755, 0.0903, 0.1422], ["O", 0.6101, 0.2419, 0.2347], ["O", 0.7547, 0.1056, 0.5975], ["Sr", 0.658, 0.6997, 0.5496], ["O", 0.283, 0.4405, 0.8925], ["O", 0.9514, 0.9529, 0.1098], ["Ta", 0.8446, 0.2342, 0.6129], ["O", 0.7313, 0.3289, 0.6806], ["O", 0.0884, 0.6052, 0.4037], ["O", 0.7164, 0.4493, 0.2806], ["O", 0.5011, 0.5108, 0.5746], ["O", 0.3738, 0.8763, 0.1556], ["O", 0.0972, 0.5781, 0.0494], ["Sr", 0.3118, 0.5949, 0.0269], ["O", 0.9007, 0.9589, 0.3391], ["O", 0.2355, 0.4802, 0.5347], ["O", 0.07, 0.1601, 0.1197], ["O", 0.4211, 0.275, 0.7864], ["O", 0.0969, 0.0591, 0.8267], ["Sr", 0.4287, 0.5787, 0.3946], ["Sr", 0.381, 0.3291, 0.5899], ["Sr", 0.8826, 0.3283, 0.23], ["Ta", 0.4166, 0.338, 0.9357], ["O", 0.2386, 0.6437, 0.6958], ["Sr", 0.1948, 0.8501, 0.7233], ["Ta", 0.0053, 0.0661, 0.2473], ["O", 0.693, 0.6263, 0.1192], ["Sr", 0.9396, 0.7655, 0.4029], ["O", 0.2682, 0.9947, 0.597], ["Sr", 0.6402, 0.4075, 0.0931], ["O", 0.9118, 0.5741, 0.2399], ["Sr", 0.5764, 0.0908, 0.1063], ["Ta", 0.7503, 0.6028, 0.2712], ["O", 0.0606, 0.7454, 0.2141], ["Sr", 0.6897, 0.7385, 0.9216], ["O", 0.7976, 0.5896, 0.4445], ["O", 0.3956, 0.0258, 0.9757], ["O", 0.3942, 0.8719, 0.8076], ["O", 0.0741, 0.7663, 0.576], ["O", 0.9854, 0.1195, 0.6123], ["O", 0.5539, 0.2549, 0.9704], ["Ta", 0.0784, 0.5849, 0.2111], ["O", 0.4864, 0.4783, 0.9568], ["O", 0.8292, 0.2954, 0.4601], ["O", 0.0027, 0.1796, 0.3495], ["Sr", 0.9566, 0.4651, 0.476], ["Sr", 0.6174, 0.1706, 0.7754], ["Sr", 0.4336, 0.5894, 0.7513], ["O", 0.4314, 0.1089, 0.2632], ["Ta", 0.1779, 0.6394, 0.5429], ["O", 0.3226, 0.2777, 0.0586], ["O", 0.2452, 0.5863, 0.2268], ["Ta", 0.5396, 0.8939, 0.7208]]}, "run_times": ["r²SCAN and HSE06 on the channel's crystal in our DFT code (4 atoms): 11 s on 16 vCPUs (Intel Xeon).", "melt and quench of the insulator on the channel with PET-MAD, 10 runs (275 atoms): 789 to 1,311 s each on 16 vCPUs (AMD EPYC, Intel Xeon).", "r²SCAN relaxation of the stack in our DFT code, 10 runs (365 atoms): 543 to 1,042 s each on 16 vCPUs (AMD EPYC, Intel Xeon).", "melt, quench and vibrations of the glass with PET-MAD, on its energy's gradient, 6 runs (98 atoms): 3,534 to 4,335 s each on 4 vCPUs (AMD EPYC).", "r²SCAN relaxation of the glass in our DFT code, 6 runs (98 atoms): 167 to 680 s each on 16 vCPUs (AMD EPYC, Intel Xeon).", "levels of the glass in our DFT code, once with HSE06 and twice with dielectric-dependent PBE0, 6 runs (98 atoms): 244 to 794 s each on 16 vCPUs (AMD EPYC, Intel Xeon)."]}